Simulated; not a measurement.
{"formula": "Ru5Pt7", "space_group": "Cm", "property": "electric field gradients and quadrupole couplings", "method": {"name": "r²SCAN", "program": "dft", "known_error": "These runs use's own PAW data, which differ from the ground state's."}, "notes": ["The gradients are for atoms at rest. Vzz is the tensor's principal value of largest size. A coupling is the size of eQVzz/h, for the isotope's tabulated quadrupole moment Q (Stone, IAEA, INDC(NDS)-0833, 2021). A site's number counts its element's sites in the structure's order.", "Spin–orbit coupling is left out, which can move the gradients at and beside Pt. In our tests it moved some heavy elements' by next to nothing, and Bi's in Bi₂Se₃ by over half."], "caution": "Some of these results are doubtful; see the notes after them.", "structure": {"cell": {"a": 11.666, "b": 3.846, "c": 8.688, "beta": 116.53}, "sites": [["Ru", "2a", 0, 0, 0], ["Ru", "2a", 0.073, 0, 0.7544], ["Ru", "2a", 0.1794, 0, 0.5208], ["Ru", "2a", 0.4217, 0, 0.7542], ["Ru", "2a", 0.8334, 0, 0.5224], ["Pt", "2a", 0.2496, 0, 0.2616], ["Pt", "2a", 0.3378, 0, 0.0055], ["Pt", "2a", 0.5029, 0, 0.5163], ["Pt", "2a", 0.5886, 0, 0.267], ["Pt", "2a", 0.6619, 0, 0.0016], ["Pt", "2a", 0.7535, 0, 0.7595], ["Pt", "2a", 0.92, 0, 0.2636]], "relaxed_in": "r²SCAN", "starting_structure": "a calculated one from the Alexandria database"}, "values": {"sites": {"Ru1": {"Vzz_1e21_V_per_m2": -1.65, "asymmetry": 0.67, "isotope": "101Ru", "quadrupole_coupling_size_MHz": 18.4, "highest_NQR_line_MHz": 5.13}, "Ru2": {"Vzz_1e21_V_per_m2": -0.78, "asymmetry": 0.82, "isotope": "101Ru", "quadrupole_coupling_size_MHz": 8.64, "highest_NQR_line_MHz": 2.35}, "Ru3": {"Vzz_1e21_V_per_m2": -1.79, "asymmetry": 0.34, "isotope": "101Ru", "quadrupole_coupling_size_MHz": 19.9, "highest_NQR_line_MHz": 5.83}, "Ru4": {"Vzz_1e21_V_per_m2": -1.57, "asymmetry": 0.79, "isotope": "101Ru", "quadrupole_coupling_size_MHz": 17.5, "highest_NQR_line_MHz": 4.8}, "Ru5": {"Vzz_1e21_V_per_m2": -1.51, "asymmetry": 0.86, "isotope": "101Ru", "quadrupole_coupling_size_MHz": 16.8, "highest_NQR_line_MHz": 4.55}, "Pt1": {"Vzz_1e21_V_per_m2": 1.92, "asymmetry": 0.33, "Vzz_axis": "at 82° to its shortest bond (to Pt)"}, "Pt2": {"Vzz_1e21_V_per_m2": -1.55, "asymmetry": 0.26, "Vzz_axis": "along b"}, "Pt3": {"Vzz_1e21_V_per_m2": -3.88, "asymmetry": 0.55, "Vzz_axis": "at 64° to its shortest bond (to Ru)"}, "Pt4": {"Vzz_1e21_V_per_m2": 3.15, "asymmetry": 0.91, "Vzz_axis": "at 86° to its shortest bond (to Pt)"}, "Pt5": {"Vzz_1e21_V_per_m2": -2.7, "asymmetry": 0.24, "Vzz_axis": "towards a neighbouring Pt"}, "Pt6": {"Vzz_1e21_V_per_m2": -3.16, "asymmetry": 0.77, "Vzz_axis": "at 38° to its shortest bond (to Ru)"}, "Pt7": {"Vzz_1e21_V_per_m2": 2.39, "asymmetry": 0.88, "Vzz_axis": "along c"}}}, "ground_state": {"method": "r²SCAN", "program": "dft", "energy_above_hull_meV_per_atom": 13, "magnetic_order": "none"}, "notes_on_the_results": {"notes": ["At Pt1, a coarser mesh of k-points changes the gradient by 7%.", "At Pt2, a coarser mesh of k-points changes the gradient by 8%.", "At Pt6, a coarser mesh of k-points changes the gradient by 5%.", "At Pt7, a coarser mesh of k-points changes the gradient by 7%.", "By Löwdin's projections in the DFT code, Pt3's d orbitals hold 8.84 electrons, and dxy + dx²−y² − (dxz + dyz)/2 − dz² is −0.03, with z along the axis of Vzz; Pt4's d orbitals hold 8.88 electrons, and dxy + dx²−y² − (dxz + dyz)/2 − dz² is 0.00, with z along the axis of Vzz; Pt6's d orbitals hold 8.81 electrons, and dxy + dx²−y² − (dxz + dyz)/2 − dz² is +0.03, with z along the axis of Vzz. These counts move charge from anions to cations, so they compare only between sites with like neighbours, and to about 0.03 electron. A positive imbalance makes Vzz more positive, but uneven p orbitals, which aren't counted, often outweigh it.", "The gradient at Pt1, Pt2, Pt3, Pt4, Pt5, Pt6 and Pt7 is what is left of large parts that cancel.", "At Ru1, Ru2, Ru3, Ru4 and Ru5, a coarser mesh of k-points may change the gradient by up to a quarter, or by 0.04 × 10²¹ V/m² where it is small.", "We haven't compared a gradient at Pt1, Pt2, Pt3, Pt4, Pt5, Pt6 and Pt7 with measurement, so the known error doesn't cover it.", "Where the asymmetry is near 1, Vzz's sign and axis say little."]}, "run_times": {"this_property": ["r²SCAN single point with electric field gradients (12 atoms, 1,152 k-points): 45 s on 16 vCPUs (Intel Xeon).", "r²SCAN single point with electric field gradients on a coarser k-mesh as a check (12 atoms, 525 k-points): 2.6 min on 4 vCPUs (Intel Xeon).", "r²SCAN single point (12 atoms, 525 k-points): 56 s on 16 vCPUs (AMD EPYC).", "Together these used 37 vCPU-minutes."]}}